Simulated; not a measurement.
{"property": "adsorption energy", "adsorbate": "InCl3", "adsorbate_name": "indium trichloride", "adsorbate_formula": "Cl3In", "surface": "α-cristobalite SiO₂(101) with 4.9 single silanols per nm²", "series": ["Adsorption of compounds of In on α-cristobalite SiO₂(101) with 4.9 single silanols per nm², changing the ligands", "Adsorption of the compounds MCl3 on α-cristobalite SiO₂(101) with 4.9 single silanols per nm², changing the central atom M", "Adsorption of InCl3 on hydroxylated crystalline oxides, changing the oxide", "Adsorption of InCl3 on hydroxylated SiO₂, changing its form and face", "Adsorption of InCl3 on the metals, nitrides and oxides that meet in selective deposition, changing the surface"], "definition": "The energy of the slab with one adsorbate, less those of the relaxed clean slab and the free adsorbate, so that a negative one means binding. It has no zero-point, thermal or spin–orbit term.", "method": "Plane-wave PAW DFT, with a dipole correction and Gaussian smearing of 0.01 eV, extrapolated to none. r²SCAN+rVV10 relaxed the slabs at a cutoff of 570 eV with the Γ point. rev-vdW-DF2, RPBE-D3, HSE06-D3 and ωB97M-V are self-consistent single points on those structures, at 510 eV (570 for ωB97M-V). D3 is the dftd3 library's, with zero damping for RPBE and Becke–Johnson damping for HSE06. The free adsorbate is in a box, at Γ. The DFT code's cutoffs are the middle of a smooth edge, and its single points have its search for lower electronic states. The slab's runs have no spin, and that with the adsorbate was tested for a magnetic state.", "slab": "The slab was cut from the bulk crystal, with two sheets of tetrahedra. Its lowest layers are held at the bulk's places, and their cut bonds are capped with H. Its top was annealed with the learned potential PET-MAD-S 1.6, and r²SCAN+rVV10 then chose among several forms. Its cell has 64 O, 32 Si and 16 H, and one adsorbate on one side, which is 0.61 per nm².", "search": "The learned potential PET-MAD with D3 and another learned potential proposed poses from 208 starts and 48 further moves. DFT took a few steps in 10 trials, and went on to relax 5. The search was for the whole molecule, and didn't look for its reactions, whose products may lie much lower. Starts were put in contact, so a barrier may lie between the gas and a structure here.", "known_errors": "Against 14 measured energies of small molecules on hydroxylated silica, r²SCAN+rVV10 failed our check. It missed them by 0.51 eV on average (95% of their mean), mostly binding too strongly, and changes between like cases by 0.30 eV (326%). The other methods' errors in the energies were 83% in rev-vdW-DF2, 78% in RPBE-D3, 101% in HSE06-D3 and 93% in ωB97M-V. All but one of those cases set a powder against the best site of a small patch of glass, which has deep hollows and strained Si. They leave out additions across a Si–O bond, by a rule made after the first results. On quartz, the one crystal, r²SCAN+rVV10's error was 5%. None of those adsorbates had Cl or In. In 76 adsorptions of molecules on silicon and, less often, its oxide and nitride, mostly weak ones, the mean differences from our values corrected to CCSD(T) were 8% (0.05 eV) for r²SCAN+rVV10, 10% for rev-vdW-DF2, 12% for ωB97M-V, 15% for RPBE-D3 and 17% for HSE06-D3. In 70 random cases, two searches that were at least as thorough as this one differed by over 0.05 eV in five (by up to 1.2 eV, or about 50%), and in a sixth only one of them found a minimum with the molecule whole. So a lower structure is missed in a few per cent or more. In 25 cases, 1.3 to 2 times the area moved the energy by 0.02 eV on average (1%), and 0.19 at most. In 27 cases on nine crystalline faces, a slab half as thick again moved it by 0.01 eV on average (1%) and 0.08 at most, but on rutile TiO₂(110) the thickness moved it by up to 0.3 eV (12%).", "notes": ["The energies count from a single molecule, but its vapour can be largely dimers or larger clusters, from which it would bind less strongly."], "adsorption_energy_eV": {"r²SCAN+rVV10": -1.33, "rev-vdW-DF2": -1.12, "RPBE-D3": -1.0, "HSE06-D3": -1.36, "ωB97M-V": -1.3}, "agreement": "The 5 functionals agree on the sign. They span 0.36 eV, or 27% of r²SCAN+rVV10's value.", "log10_of_the_desorption_rate_per_s": {"about": "Only an estimate, which takes the binding energy for the barrier. Its prefactor of 1e16 per second is assumed, and could be off by two or three powers of ten. Each 0.1 eV of error in the energy is about another, and r²SCAN+rVV10 mostly binds too strongly, so the true rate is probably higher, and may lie outside the range. A reaction may come first.", "150 °C": {"r²SCAN+rVV10": 0, "range_over_the_functionals": [0, 4]}, "300 °C": {"r²SCAN+rVV10": 4, "range_over_the_functionals": [4, 7]}}, "in_r²SCAN+rVV10": {"geometry": {"about": "A bond here is a distance within 0.4 Å of the sum of two covalent radii, or 0.3 Å with H.", "binding": "Its In is bonded to 1 O of the surface. It accepts 2 hydrogen bonds.", "bonds_to_the_surface": {"adsorbate In (which had bonds to 3 Cl) to surface O (which had bonds to 1 H and 1 Si)": {"ang": [2.21], "bond_index_ICOBI": [0.32]}}, "hydrogen_bonds_ang": [{"surface O–H···Cl": 2.25}, {"surface O–H···Cl": 2.34}], "height_of_its_lowest_Cl_over_the_outermost_O_ang": 1.58, "its_most_changed_bonds_free_and_adsorbed_ang": {"In–Cl": [[2.298, 2.348], [2.298, 2.341], [2.298, 2.31]]}, "angles_free_and_adsorbed_deg": {"at its bonded In": [[120.0, 120.0, 120.0], [116.4, 117.5, 119.0]]}, "largest_move_in_the_slab_but_for_H_ang": {"O": 0.34}, "shortest_distance_to_its_periodic_images_ang": 9.26}, "parts_of_the_energy_eV": {"straining_the_slab": 0.28, "straining_the_adsorbate": 0.16, "joining_the_two_in_those_shapes": -1.77}, "rVV10's_term_within_the_whole_eV": -0.25, "bader_charges_e": {"net_on_the_adsorbate's_atoms": -0.04, "at_its_closest_bonds_before_and_after": {"adsorbate In (which had bonds to 3 Cl)": [1.62, 1.72], "surface O (which had bonds to 1 H and 1 Si)": [-1.45, -1.45]}}, "dipole_of_the_free_adsorbate_debye": 0.0, "shift_of_the_vacuum_level_on_adsorption_eV": 0.39, "vibrations": {"about": "Harmonic and unscaled. The slab is fixed but for atoms bonded to the adsorbate (unless 6.5 or more times as heavy as their partner), so some modes are partly the slab's. The zero-point change is with all of it fixed. The adsorbed list has only modes with over 12% of their kinetic energy on the adsorbate, so it may lack the In–O stretching against the surface, in which mostly the slab's lighter atom moves. Modes against the surface are rough, and those under 100 cm⁻¹ aren't listed.", "free_per_cm": [392, 392, 344], "adsorbed_per_cm": [378, 355, 325, 139, 116, 107], "change_of_zero_point_energy_on_adsorption_eV": 0.02}, "other_relaxed_structures": [{"binding": "Its In is bonded to 2 O of the surface. It accepts 2 hydrogen bonds.", "closest_bonds": ["adsorbate In (which had bonds to 3 Cl) to surface O (which had bonds to 1 H and 1 Si), 2.40 Å", "adsorbate In (which had bonds to 3 Cl) to surface O (which had bonds to 1 H and 1 Si), 2.43 Å"], "energy_from_the_same_zero_eV": -1.06}], "structure": {"about": "In Å, from the slab's nearest atom, with z along the outward normal.", "cell_ang": [[12.857, 0.0, 0.0], [-2.052, 12.692, 0.0], [0.0, 0.0, 29.0]], "adsorbate": ["In -0.55 0.53 2.08", "Cl 1.43 0.12 3.19", "Cl -2.27 -1.03 2.39", "Cl -1.16 2.75 1.66"], "nearest_atoms_of_the_slab": ["O 0.00 0.00 0.00", "H -3.39 -0.46 0.52", "H -3.25 3.05 0.64", "H 0.03 -0.97 -0.12", "O -3.59 0.03 -0.29", "O -3.94 3.51 0.15", "O -1.18 1.71 -1.69", "Si 0.17 0.88 -1.42", "O -2.31 5.15 -1.24", "O 1.42 1.87 -1.28"]}}, "orbital_levels_from_the_vacuum_eV": {"about": "A thin slab's edges differ from a thick crystal's, and may be those of either face. An empty level within 1.2 eV of the vacuum is left out.", "r²SCAN+rVV10": {"clean_slab_over_the_whole_zone": {"highest_filled": -8.31, "lowest_empty": -1.59}, "free_adsorbate": {"highest_filled": -8.33, "lowest_empty": -3.54}, "with_the_adsorbate_on_the_mesh": {"highest_filled": -8.19, "lowest_empty": -3.08, "shares_of_those_on_the_adsorbate": [0.99, 0.87]}}, "HSE06": {"clean_slab_over_the_whole_zone": {"highest_filled": -9.17, "lowest_empty": -1.4}, "free_adsorbate": {"highest_filled": -9.03, "lowest_empty": -3.3}, "with_the_adsorbate_on_the_mesh": {"highest_filled": -8.85, "lowest_empty": -2.81, "shares_of_those_on_the_adsorbate": [0.99, 0.85]}}}, "runs_below": "They are those on the slab with its adsorbate, and any that ran out of memory. The references' had like inputs, and are left out with their warnings. The first steps were stopped after six on purpose, which the DFT code can call a failure.", "run_times": ["relaxations with a learned potential, and not DFT (116 atoms): 29 s on one shared H100.", "search for poses with the learned potential PET-MAD-S 1.6.0 and D3 (116 atoms): 1,135 s on 16 vCPUs (AMD EPYC).", "r²SCAN+rVV10 first steps from several poses in the DFT code, 3 runs (116 atoms): 196 to 316 s each on 8 vCPUs (AMD EPYC).", "r²SCAN+rVV10 relaxation, 5 runs (116 atoms): 31 to 75 s each on 8 vCPUs (AMD EPYC).", "r²SCAN+rVV10 forces at displaced structures, for vibrations, in the DFT code (116 atoms): 859 s on 8 vCPUs (AMD EPYC).", "r²SCAN+rVV10 single point, 3 runs (116 atoms): 127 to 212 s each on 8 vCPUs (AMD EPYC, Intel Xeon).", "rev-vdW-DF2 and RPBE single points (116 atoms): 38 s on 8 vCPUs (AMD EPYC).", "HSE06 single point (116 atoms): 15 s on one H200.", "ωB97M-V single point (116 atoms): 32 s on one H200."]}